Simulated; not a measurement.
{"formula": "LaCoTcO6", "space_group": "P312", "property": "effective masses", "method": {"name": "r²SCAN+U without spin–orbit coupling or phonons, as the bare bands' conductivity masses, averaged over each edge's carriers at 300 K", "program": "The DFT code and BoltzTraP2 26.3.1"}, "notes": ["A carrier's mass is the harmonic mean over directions.", "The distance to the next band is the least at one k-point, among the states within 0.1 eV of the edge.", "The masses are averaged over magnetic domains.", "The moments are held in their order, which a real crystal may have lost at 300 K. Another order, even of nearly the same energy, can halve or double a heavy mass.", "These masses can depend strongly on the U, and with the same U two codes differed by a quarter in one of our tests. Real carriers in such a crystal may hop as small polarons, which are left out.", "The remaining notes are on the crystal's structure and ground state.", "r²SCAN+U can choose the wrong magnetic order, or give one to a crystal that really has none."], "caution": "Some of these results are doubtful; see the notes after them.", "values": {"electron_mass_mₑ": 8.3, "electron_masses_by_direction_mₑ": {"in the ab plane": 12, "along c": 5.3}, "electron_density_of_states_mass_mₑ": 14, "effective_density_of_conduction_states_at_300_K_per_cm3": 1.4e+21, "distance_to_the_next_conduction_band_of_its_spin_eV": 0.0, "hole_mass_mₑ": 11, "hole_masses_by_direction_mₑ": {"in the ab plane": 9.8, "along c": 15}, "hole_density_of_states_mass_mₑ": 11, "effective_density_of_valence_states_at_300_K_per_cm3": 9.2e+20, "distance_to_the_next_valence_band_of_its_spin_eV": 0.84}, "structure": {"cell": {"a": 5.052, "c": 5.131}, "sites": [["La", "1a", 0, 0, 0], ["Co", "1d", "1/3", "2/3", 0.5], ["Tc", "1f", "2/3", "1/3", 0.5], ["O", "6l", 0.0029, 0.3832, 0.7064]], "relaxed_in": "r²SCAN+U (U = 2.3 eV on Co)", "starting_structure": "a calculated one from the Alexandria database"}, "ground_state": {"method": "r²SCAN+U", "program": "dft", "energy_above_hull_meV_per_atom": 79, "magnetic_order": "antiferromagnetic"}, "notes_on_the_results": {"notes": ["The gap of these bands, 0.54 eV, is well under HSE06's, 1.74, but HSE06 can overstate the gaps of such compounds, so either may be the nearer.", "The real crystal may be a metal, without these band edges.", "The magnetic cell is twice as large as the crystal's primitive cell. That folds the bands, so the next band can be the same one, brought from another wavevector.", "The remaining notes are on the crystal's structure and ground state.", "The crystal has moments on Tc, which has no U, and in our tests on such compounds the gap in r²SCAN+U was typically a third of HSE06's."], "on_the_method": {"known_error": "We have no test on magnets or on bands as narrow as its electrons' and holes', whose masses depend strongly on the functional and the U, and whose real carriers often hop as small polarons."}}, "run_times": {"this_property": ["r²SCAN+U single point with band energies, 6 runs (18 atoms, 256 k-points, spin-polarised): from 28 s (bands at 1 k-point) to 2.6 min (bands at 320 k-points) on 16 vCPUs (Intel Xeon), summing to 9.1 min.", "BoltzTraP2, band interpolation and Boltzmann transport (18 atoms, 8 bands, 376 irreducible k-points): 11 s on 4 vCPUs (AMD EPYC).", "Together these used 2.4 vCPU-hours."]}}